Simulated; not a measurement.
{"material": "amorphous Zn₅₇Ga₂₅Sn₁₈ oxide", "family": "amorphous oxide semiconductors", "design": {"base": "Zn", "second": "Ga", "second_percent": 25, "third": "Sn", "third_percent": 18, "fourth": null, "fourth_percent": 0}, "nominal_atomic_percent": {"Ga": 10.85, "O": 56.62, "Sn": 7.81, "Zn": 24.73}, "method": "One cell of this glass, which learned potentials quenched from the melt and DFT then relaxed. One cell's values scatter about the glass's. Springs kept the hot anions from pairing. So fast a quench leaves more disorder than a real glass has, and the composition may really crystallise or unmix. VASP then calculated the cells in r²SCAN+rVV10 at one k-point, without spin. A cell counts as relaxed if no force is over 0.15 eV/Å. A learned potential proposes how the ions follow a strain or a field, and directions in which it slides are pinned. That can leave one cell's modulus a fifth too high. The moduli are Voigt's averages, an upper bound. Neighbours are counted within 1.32 times the cation's usual distance to its three nearest anions, and their means are over the cations. The mean bond length averages each kind of bond's median. The formation energy is from the elements' crystals and molecules, whose runs had their own cutoff and k-meshes, with no correction. The electrons' responses are plain r²SCAN's. ε∞ is from our DFT code, by perturbation theory on a 3×3×3 mesh, with the cells as VASP had relaxed them. The ions' part of κ is VASP's, with Born charges from a finite field at one k-point. The spectrum is VASP's, of independent electrons on a 3×3×3 mesh, with the empty bands raised by HSE06's shift. Tauc's line is fitted where α is 30,000 to 200,000 per cm, and no gap is given where it ends well below the cells' lowest transitions. The index is at 633 nm, from our DFT code's ε∞, with that spectrum's dispersion.", "check_against_measurements": {"summary": "Against measurements on dense films and bulk glasses of oxides and oxynitrides, this method's mean error, and its root-mean-square error in a change, were: density 1% low and 5% (45 cases); Young's modulus 18% low and 21% (29 cases); index 1% high and 3% (34 cases); dielectric constant κ 3% low and 37% (76 cases); Tauc gap 13% low and 23% (31 cases, and 1 with no value). Over amorphous materials of all sorts, they were 1% high and 2% for 50 bond lengths, and 1% high and 13% for 53 coordination numbers. No formation energy or thermal conductivity was compared. Those cases had ε∞ from VASP's finite field at one k-point, so the index and κ with our DFT code's ε∞ haven't been compared with measurements.", "properties": {"density": {"bar": "met", "least_change_taken_as_resolved": "12%"}, "Young's modulus": {"bar": "missed, with an error in a change of 21% (23% among films), against a bar of 11% and 64% for predicting no change", "least_change_taken_as_resolved": "26%"}, "refractive index": {"bar": "missed, with an error in a change of 4.1% among films, against a bar of 3.5% and 19% for predicting no change", "least_change_taken_as_resolved": "7%"}, "dielectric constant κ": {"bar": "missed, with an error in a change of 37% (45% among films), against a bar of 15% and 90% for predicting no change", "least_change_taken_as_resolved": "57%"}, "mean bond length": {"bar": "missed, with an error in a change of 2.7% among films, against a bar of 2% and 22% for predicting no change", "least_change_taken_as_resolved": "4%"}, "mean coordination number": {"bar": "missed, with an error in a change of 13% (15% among films), against a bar of 10% and 69% for predicting no change", "least_change_taken_as_resolved": "17%"}}}, "atoms_in_the_cell": {"Ga": 12, "O": 57, "Sn": 7, "Zn": 25}, "density_g_per_cm3": 5.655, "youngs_modulus_gpa": 100.324, "mean_coordination": 4.5, "mean_bond_length_angstrom": 1.974, "formation_energy_ev_per_atom": -1.732, "static_dielectric_constant": 12.927, "refractive_index": 2.044, "bulk_modulus_gpa": 99.847, "shear_modulus_gpa": 37.644, "electronic_dielectric_constant": 3.99, "hse06_gap_between_levels_at_gamma_ev": 2.751, "failures": [], "structure_from_the_learned_potential": {"cubic_cell_side_angstrom": 10.744, "positions_angstrom": {"Ga": [[6.556, 0.53, 9.264], [5.395, 5.385, 0.838], [8.908, 1.514, 10.645], [10.547, 8.764, 2.972], [3.481, 0.041, 8.249], [0.26, 0.287, 8.453], [2.367, 7.135, 3.326], [8.332, 7.043, 1.086], [3.997, 3.11, 9.051], [4.958, 8.417, 10.091], [5.738, 8.929, 7.127], [1.786, 8.422, 8.681]], "O": [[3.394, 9.164, 9.3], [2.685, 5.309, 6.29], [10.027, 1.36, 7.234], [7.233, 4.034, 3.606], [4.267, 10.037, 6.684], [6.713, 4.098, 0.677], [8.411, 0.054, 9.66], [5.536, 4.642, 5.511], [6.949, 1.261, 7.584], [0.679, 9.59, 9.677], [6.173, 7.488, 4.004], [9.83, 1.701, 4.366], [5.154, 9.255, 0.984], [0.095, 1.457, 10.146], [4.164, 10.289, 3.874], [9.712, 9.184, 4.707], [5.426, 3.947, 8.215], [0.655, 7.356, 1.988], [4.1, 3.861, 0.049], [10.42, 6.524, 7.195], [4.625, 6.496, 10.071], [1.918, 0.527, 4.845], [9.3, 7.602, 10.398], [2.351, 3.88, 8.797], [3.462, 7.365, 1.838], [0.505, 3.666, 5.995], [5.323, 7.19, 7.222], [8.816, 7.862, 2.639], [8.288, 6.76, 5.361], [10.286, 10.317, 2.02], [1.399, 4.684, 0.598], [6.075, 9.416, 8.917], [3.532, 7.577, 4.754], [1.557, 6.632, 9.049], [1.91, 0.802, 7.846], [9.747, 9.565, 7.627], [7.213, 10.317, 3.338], [8.355, 2.809, 9.499], [1.497, 8.725, 3.849], [7.019, 9.636, 5.976], [6.524, 6.867, 1.077], [10.005, 4.194, 3.185], [1.829, 5.342, 3.313], [9.001, 2.029, 1.651], [1.766, 2.473, 2.256], [9.163, 5.331, 0.93], [4.599, 4.815, 2.465], [2.536, 0.103, 1.496], [6.55, 1.097, 0.266], [7.735, 5.892, 8.725], [4.963, 1.784, 2.441], [10.515, 4.428, 8.84], [3.429, 2.887, 4.305], [1.662, 8.724, 6.85], [4.547, 1.333, 9.024], [6.01, 1.972, 5.13], [8.272, 3.874, 6.525]], "Sn": [[5.318, 3.387, 3.797], [1.148, 5.07, 7.448], [6.43, 3.059, 6.734], [3.009, 1.16, 3.203], [7.855, 8.492, 4.365], [2.793, 9.427, 5.275], [0.182, 5.471, 2.006]], "Zn": [[5.825, 0.093, 4.784], [8.918, 0.5, 3.107], [3.178, 9.172, 1.54], [9.4, 3.551, 4.938], [5.304, 7.782, 2.402], [8.238, 3.824, 2.008], [2.85, 4.066, 1.936], [9.428, 3.022, 7.937], [4.308, 6.24, 5.881], [8.534, 5.908, 6.998], [7.995, 4.558, 10.031], [10.117, 6.343, 9.283], [6.934, 5.728, 4.486], [0.877, 3.239, 10.055], [5.469, 2.582, 0.69], [0.812, 0.016, 0.643], [8.449, 0.103, 6.963], [10.705, 2.332, 2.715], [2.771, 5.582, 10.15], [9.297, 9.162, 9.475], [5.832, 5.896, 8.519], [10.511, 8.326, 6.3], [2.075, 4.133, 4.856], [6.064, 0.035, 1.81], [0.567, 1.532, 5.757]]}}, "structure_relaxed_by_dft": {"cubic_cell_side_angstrom": 10.736, "positions_angstrom": {"Ga": [[6.549, 0.528, 9.256], [5.373, 5.39, 0.852], [8.871, 1.514, 10.642], [10.547, 8.761, 2.96], [3.483, 0.026, 8.258], [0.258, 0.303, 8.452], [2.384, 7.122, 3.315], [8.315, 7.038, 1.081], [3.983, 3.094, 9.051], [4.977, 8.392, 10.106], [5.74, 8.912, 7.13], [1.783, 8.42, 8.691]], "O": [[3.398, 9.147, 9.32], [2.678, 5.316, 6.272], [10.017, 1.366, 7.224], [7.218, 4.027, 3.596], [4.27, 10.025, 6.684], [6.703, 4.112, 0.676], [8.417, 0.055, 9.617], [5.529, 4.629, 5.508], [6.932, 1.254, 7.564], [0.676, 9.592, 9.682], [6.177, 7.474, 4.005], [9.823, 1.712, 4.362], [5.143, 9.267, 0.998], [0.085, 1.469, 10.135], [4.167, 10.28, 3.874], [9.712, 9.191, 4.699], [5.412, 3.931, 8.208], [0.665, 7.366, 1.946], [4.09, 3.846, 0.062], [10.419, 6.518, 7.18], [4.61, 6.477, 10.063], [1.912, 0.516, 4.842], [9.292, 7.593, 10.387], [2.342, 3.877, 8.786], [3.471, 7.348, 1.811], [0.504, 3.662, 5.986], [5.324, 7.17, 7.212], [8.816, 7.84, 2.643], [8.314, 6.745, 5.337], [10.267, 10.318, 2.015], [1.391, 4.686, 0.597], [6.076, 9.4, 8.922], [3.556, 7.576, 4.737], [1.545, 6.625, 9.041], [1.921, 0.817, 7.85], [9.757, 9.557, 7.612], [7.211, 10.299, 3.345], [8.323, 2.811, 9.483], [1.495, 8.703, 3.855], [7.028, 9.616, 5.979], [6.5, 6.891, 1.057], [9.986, 4.211, 3.186], [1.817, 5.339, 3.308], [8.995, 2.036, 1.661], [1.771, 2.474, 2.266], [9.154, 5.323, 0.919], [4.58, 4.816, 2.482], [2.516, 0.1, 1.502], [6.588, 1.093, 0.28], [7.718, 5.897, 8.718], [4.954, 1.786, 2.435], [10.503, 4.428, 8.833], [3.432, 2.86, 4.332], [1.676, 8.73, 6.85], [4.558, 1.313, 9.05], [6.01, 1.965, 5.121], [8.259, 3.879, 6.521]], "Sn": [[5.308, 3.381, 3.798], [1.147, 5.064, 7.436], [6.428, 3.054, 6.727], [3.008, 1.151, 3.204], [7.857, 8.484, 4.367], [2.799, 9.417, 5.268], [0.176, 5.484, 2.002]], "Zn": [[5.825, 0.087, 4.805], [8.909, 0.503, 3.123], [3.163, 9.158, 1.488], [9.387, 3.56, 4.937], [5.3, 7.803, 2.417], [8.224, 3.824, 2.006], [2.846, 4.054, 1.91], [9.415, 3.028, 7.931], [4.311, 6.227, 5.864], [8.521, 5.924, 6.997], [8.002, 4.565, 10.027], [10.126, 6.339, 9.28], [6.935, 5.719, 4.482], [0.869, 3.243, 10.047], [5.49, 2.574, 0.689], [0.798, 0.03, 0.637], [8.449, 0.103, 6.961], [10.698, 2.35, 2.71], [2.761, 5.595, 10.149], [9.29, 9.145, 9.455], [5.811, 5.871, 8.514], [10.52, 8.321, 6.286], [2.076, 4.119, 4.842], [6.061, 0.042, 1.828], [0.57, 1.527, 5.752]]}}, "run_times": ["r²SCAN response to a field in our DFT code, 4 runs (97 to 101 atoms): 26 to 27 s each on one H100."]}